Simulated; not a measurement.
{"formula": "CsTcO4", "space_group": "Pnma", "property": "band gap", "method": {"name": "HSE06, without phonons or spin–orbit coupling, but for the values that name the coupling", "program": "dft"}, "notes": ["HSE06's band edges were sought on its k-mesh, at points where the ground state's bands lie at or near their edges, and where its own levels pointed to a narrower gap. So a place that symmetry doesn't fix is usually taken from those bands, and is only rough.", "Coordinates of k are in the reciprocal axes of the conventional cell."], "structure": {"cell": {"a": 5.681, "b": 5.984, "c": 14.335}, "sites": [["Cs", "4c", 0.0286, 0.25, 0.1276], ["Tc", "4c", 0.4523, 0.25, 0.8812], ["O", "4c", 0.1289, 0.25, 0.522], ["O", "4c", 0.1616, 0.25, 0.9145], ["O", "8d", 0.0079, 0.0159, 0.684]], "relaxed_in": "r²SCAN", "starting_structure": "a calculated one from the Materials Project"}, "values": {"band_gap_eV": 5.09, "gap_type": "indirect", "valence_top_at": "near k = (0.33, 0, 0)", "conduction_bottom_at": "Γ", "least_direct_gap_eV": 5.13, "least_direct_gap_at": "Γ", "band_gap_with_spin_orbit_eV": 5.09}, "ground_state": {"method": "r²SCAN", "program": "dft", "energy_above_hull_meV_per_atom": 0, "band_gap_eV": 4.04, "magnetic_order": "none"}, "notes_on_the_results": {"notes": ["Spin–orbit coupling doesn't change the gap in r²SCAN on this structure, and so is taken not to change HSE06's."], "on_the_method": {"known_error": "In our tests on 35 oxides of early transition metals to which it gave over 4 eV, HSE06's gap was always wider than the measured one, mostly an edge of absorption, by 1.0 eV on average."}}, "run_times": {"this_property": ["HSE06 single point with band energies (24 atoms, 12 k-points, bands at 9 k-points): 43 s on 16 vCPUs (AMD EPYC).", "r²SCAN+SOC single point with band energies (24 atoms, 18 k-points, with a search for the band edges over many further k-points): 26 s on 16 vCPUs (AMD EPYC).", "Together these used 18 vCPU-minutes.", "Of these, the runs added for a study of the band edges with spin–orbit coupling (methods run: r²SCAN+SOC) used 6.9 vCPU-minutes.", "A calculation may also rest on runs that weren't added for it."]}}